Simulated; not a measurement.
{"formula": "CeCdPa2O8", "space_group": "I-4m2", "property": "effective masses", "method": {"name": "r²SCAN without spin–orbit coupling or phonons, as the bare bands' conductivity masses, averaged over each edge's carriers at 300 K", "program": "The DFT code and BoltzTraP2 26.3.1"}, "notes": ["A carrier's mass is the harmonic mean over directions.", "The distance to the next band is the least at one k-point, among the states within 0.1 eV of the edge.", "A density-of-states mass gives the effective density of states at 300 K, and can lie under the conductivity mass where a band isn't parabolic.", "In reality an actinide's 5f bands are much changed by spin–orbit coupling and by correlation, which are left out, so the figures for any edge that is made of them are only a rough guide.", "Coordinates of k are in the reciprocal axes of the conventional cell.", "The remaining notes are on the crystal's structure and ground state.", "Few compounds of Pa have been made, so a missing competing phase is likelier than usual.", "Where empty 5f levels set the gap, that in r²SCAN can be far narrower than a hybrid functional's, and we haven't tested it against measurement."], "caution": "Some of these results are doubtful; see the notes after them.", "structure": {"cell": {"a": 5.402, "c": 10.735}, "sites": [["Ce", "2a", 0, 0, 0], ["Cd", "2c", 0, 0.5, 0.25], ["Pa", "2b", 0, 0, 0.5], ["Pa", "2d", 0, 0.5, 0.75], ["O", "16j", 0.2364, 0.2547, 0.6228]], "relaxed_in": "r²SCAN", "starting_structure": "a calculated one from the Alexandria database"}, "values": {"electron_mass_mₑ": 19, "electron_masses_by_direction_mₑ": {"in the ab plane": 18, "along c": 24}, "electron_density_of_states_mass_mₑ": 14, "effective_density_of_conduction_states_at_300_K_per_cm3": 1.3e+21, "conduction_bottom_at": "Γ", "distance_to_the_next_conduction_band_eV": 0.0, "hole_mass_mₑ": 1.5, "hole_masses_by_direction_mₑ": {"in the ab plane": 1.2, "along c": 3.2}, "hole_density_of_states_mass_mₑ": 5.0, "effective_density_of_valence_states_at_300_K_per_cm3": 2.8e+20, "valence_top_at": "near k = (0, 0, 0.31)", "distance_to_the_next_valence_band_eV": 0.1}, "ground_state": {"method": "r²SCAN", "program": "dft", "energy_above_hull_meV_per_atom": 0, "magnetic_order": "none"}, "notes_on_the_results": {"notes": ["The valence band comes within 0.02 eV of its top at Γ too.", "The conduction band may be cerium's 4f, which r²SCAN misplaces."], "on_the_method": {"known_error": "We have no test on bands as narrow as its electrons', whose masses depend strongly on the functional, and whose real carriers often hop as small polarons."}}, "run_times": {"this_property": ["r²SCAN single point with band energies (12 atoms, 75 k-points, bands at 46 k-points): 17 s on 4 vCPUs (Intel Xeon).", "r²SCAN single point with band energies, 4 runs (12 atoms, 75 k-points): from 9 s (bands at 251 k-points) to 51 s (bands at 320 k-points) on 16 vCPUs, summing to 1.7 min.", "BoltzTraP2, band interpolation and Boltzmann transport (12 atoms, 10 bands, 458 irreducible k-points): 9 s on 4 vCPUs (AMD EPYC).", "Together these used 29 vCPU-minutes."]}}